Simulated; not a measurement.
{"formula": "BaSO3", "space_group": "Pm", "property": "effective masses", "method": {"name": "r²SCAN without spin–orbit coupling or phonons, as the bare bands' conductivity masses, averaged over each edge's carriers at 300 K", "program": "The DFT code and BoltzTraP2 26.3.1", "known_error": "We have no test on bands as narrow as its holes', whose masses depend strongly on the functional, and whose real carriers often hop as small polarons, while in our tests the electrons' masses of 12 semiconductors were 8% off HSE06's."}, "notes": ["A carrier's mass is the harmonic mean over directions.", "The distance to the next band is the least at one k-point, among the states within 0.1 eV of the edge.", "Coordinates of k are in the reciprocal axes of the conventional cell.", "The remaining notes are on the crystal's structure and ground state.", "The gap in r²SCAN is typically 20 to 30% too narrow, by our tests."], "caution": "The crystal's structure or ground state is in some doubt; see the notes after the results.", "structure": {"cell": {"a": 4.662, "b": 5.49, "c": 6.842, "beta": 107.72}, "sites": [["Ba", "1a", 0, 0, 0], ["Ba", "1b", 0.3023, 0.5, 0.5545], ["S", "1a", 0.7249, 0, 0.4558], ["S", "1b", 0.5004, 0.5, 0.0907], ["O", "1a", 0.3807, 0, 0.4061], ["O", "1b", 0.1924, 0.5, 0.1302], ["O", "2c", 0.4853, 0.279, 0.9504], ["O", "2c", 0.8289, 0.2204, 0.598]], "relaxed_in": "r²SCAN", "starting_structure": "a calculated one from the Alexandria database"}, "values": {"electron_mass_mₑ": 2.7, "electron_masses_by_direction_mₑ": {"at 6° from the normal to the bc plane": 1.4, "along b": 3.5, "at 6° from c": 8.4}, "electron_density_of_states_mass_mₑ": 4.3, "effective_density_of_conduction_states_at_300_K_per_cm3": 2.2e+20, "conduction_bottom_at": "zone-boundary point k = (0.5, 0, −0.5)", "distance_to_the_next_conduction_band_eV": 0.19, "hole_mass_mₑ": 3.3, "hole_masses_by_direction_mₑ": {"at 2° from a": 1.9, "at 2° from the normal to the ab plane": 4.8, "along b": 5.2}, "hole_density_of_states_mass_mₑ": 3.9, "effective_density_of_valence_states_at_300_K_per_cm3": 1.9e+20, "valence_top_at": "zone-boundary point k = (0.5, 0.5, −0.5)", "distance_to_the_next_valence_band_eV": 0.01}, "ground_state": {"method": "r²SCAN", "program": "dft", "energy_above_hull_meV_per_atom": 100, "magnetic_order": "none"}, "notes_on_the_results": {"notes": ["The remaining notes are on the crystal's structure and ground state.", "Another structure of this formula, one from the Materials Project in space group P2_1/m, lies 14 meV per atom below the crystal."]}, "run_times": {"this_property": ["r²SCAN single point with band energies, 2 runs (10 atoms, 60 k-points): 11 s (bands at 1 k-point) and 23 s (bands at 103 k-points) on 4 vCPUs (AMD EPYC).", "r²SCAN single point with band energies, 4 runs (10 atoms, 60 k-points): from 13 s (bands at 257 k-points) to 17 s (bands at 320 k-points) on 16 vCPUs (AMD EPYC), summing to 60 s.", "BoltzTraP2, band interpolation and Boltzmann transport (10 atoms, 4 bands, 608 irreducible k-points): 9 s on 4 vCPUs (AMD EPYC).", "Together these used 19 vCPU-minutes."]}}